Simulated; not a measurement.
{"formula": "Ba2EuReO6", "space_group": "Fm-3m", "property": "surface energy and work function", "of": {"face": "(1 1 1)", "terminations": ["Ba, with 3 O at 0.11 Å beneath it as cut", "Eu, with Ba at 1.23 Å beneath it as cut"]}, "method": {"name": "r²SCAN on a slab", "program": "dft", "known_error": "In our r²SCAN tests on four faces of Fe and Ni, work functions were 0.25 to 1.0 eV too low, and Fe's mean surface energy matched measurement; other magnets' are untested."}, "notes": ["The slab was started in the crystal's magnetic order, and no other was tried at the face.", "Its f electrons can settle in other orbitals than the crystal's, which isn't checked directly. In our tests that moved a metal's surface energy by about 0.1 J/m², and made an oxide's far too high.", "The surface stress is rough: in our test on one face of a metal, it went from 0.8 to 1.9 N/m with the mesh and the thickness.", "The moments are sizes, for each element's outermost atoms, however deep those lie. Each is within a sphere whose radius is about 0.4 of its atom's shortest bond, so a change in that bond at the face changes the value by that alone.", "The cut breaks 19.2 Ba–O (3.01 Å) and 9.6 Eu–O (2.32 Å) bonds per nm², for the two new faces together.", "The slab's two sides differ, so its energy and stress are their means, and any pair of numbers is in the order of the terminations.", "The slab is bare and stoichiometric. A learned potential (PET-OMat) chose its cut and starting positions, from which r²SCAN relaxed it, with its middle held. A reconstruction may have been missed, and no other thickness was tried.", "The values leave out spin–orbit coupling.", "The remaining notes are on the crystal's structure and ground state.", "r²SCAN puts Eu's filled 4f levels too high, which narrows the gap of a compound of divalent Eu or closes it, and its volume can be 5% too small. It also binds trivalent Eu too weakly, by about 0.6 eV for each Eu atom beyond its usual error, in our test against measurement.", "Without a U, r²SCAN can turn an insulating oxide or halide with moments into a metal.", "The magnetic orders were compared without spin–orbit coupling, which is strong on Re, and can change which is lowest.", "r²SCAN can give a metal moments that are too large, or that the real one lacks, and can choose the wrong order."], "caution": "The crystal's structure or ground state is in some doubt; see the notes after the results.", "structure": {"cell": {"a": 8.503}, "sites": [["Ba", "8c", 0.25, 0.25, 0.25], ["Eu", "4a", 0, 0, 0], ["Re", "4b", 0.5, 0.5, 0.5], ["O", "24e", 0.2724, 0, 0]], "relaxed_in": "r²SCAN", "starting_structure": "a calculated one from the Materials Project", "slab": {"atoms": 30, "thickness_A": 14.7, "surface_cell": {"a": 6.01, "b": 6.01, "gamma": 120.0}}}, "values": {"mean_surface_energy_J_per_m2": 1.03, "work_function_eV": [2.43, 2.28], "mean_tensile_surface_stress_averaged_over_directions_N_per_m": 2.0, "outer_atoms_move_out_from_slab_middle_A": [{"Ba": -0.2}, {"Eu": -0.02}], "moment_within_spheres_of_topmost_atoms_μB": [{"Re": 0.11, "Eu": 6.26}, {"Re": 0.96, "Eu": 6.45}], "their_moment_within_spheres_in_the_crystal_μB": [{"Re": 0.68, "Eu": 6.29}, {"Re": 0.68, "Eu": 6.29}]}, "ground_state": {"method": "r²SCAN", "program": "dft", "energy_above_hull_meV_per_atom": 0, "magnetic_order": "ferromagnetic"}, "notes_on_the_results": {"notes": ["Another cut of this face gives 1.04 J/m².", "The remaining notes are on the crystal's structure and ground state.", "Its Eu has a moment of about 6 μB, which marks it as trivalent, or nearly so. The real trivalent ion has no moment in its ground state, since its orbital moment, which is left out here, cancels its spin. r²SCAN also puts its one empty majority-spin 4f level at or just above the Fermi level, which closes any real gap or makes it far too narrow.", "The Re ions lie on a symmetry axis and, by a rough count from the net moment, may have their d level partly filled. Uniform strains that split it led to no clearly lower state, but no run started from a Jahn–Teller distortion that alternates from ion to ion. So r²SCAN could have missed a gap that needs such a distortion, or an order of the orbitals or charges."]}, "run_times": {"this_property": ["The learned potential PET-OMat, first guess at the structure, which DFT may not use (10 atoms): 10 s on 4 vCPUs (AMD EPYC).", "The learned potential PET-OMat, screening and relaxations of candidate slabs, 3 runs (at most 96 atoms): from 1.9 min (1 face) to 5.0 min (7 faces) on 16 vCPUs, summing to 8.9 min.", "r²SCAN relaxation in a fixed cell, 5 runs (spin-polarised, cell with vacuum): from 84 s (30 atoms, 36 k-points, 7 steps) to 4.8 min (60 atoms, 24 k-points, 8 steps) on 16 vCPUs (Intel Xeon), summing to 14 min.", "r²SCAN single point, 9 runs (spin-polarised): from 61 s (10 atoms, 1,296 k-points) to 4.5 min (20 atoms, 756 k-points) on 16 vCPUs, summing to 20 min.", "r²SCAN single point (10 atoms, 1,134 k-points, spin-polarised): 3.7 min on 4 vCPUs (Intel Xeon).", "Together these used 12 vCPU-hours.", "These runs were for 5 cuts of its faces together."]}}